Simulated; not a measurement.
{"formula": "AgMg2AlSe4", "space_group": "I-42m", "property": "point defect", "of": {"defect": "F on Se's site"}, "method": {"name": "r²SCAN+rVV10 supercell at one k-point, searched from several starting structures in PBEsol, corrected for its size, and set against HSE06's band edges", "program": "VASP 6.6.1, with our DFT code for the band edges and the permittivity, and pydefect 0.10.1 for the correction", "known_error": "Twenty donors' levels were 0.15 eV from measured ones on average, but the seven deeper than 0.1 eV were 0.4 off and the worst 1.4; formation energies were 0.5 eV off for Schottky and Frenkel pairs, nearly all in halides, and a like calculation of neutral oxygen vacancies was 0.8 eV off."}, "notes": ["Charges from +1 to −1 were calculated, in a supercell of 48 atoms whose images lie 11.0 Å apart. There, at one mean-value k-point, away from Γ, VASP relaxed 13 defect structures with PBEsol, and then, with r²SCAN+rVV10, the best at each charge that the defect held. A relaxation stops, often at its first step in the second functional, once it is predicted to gain under 4 meV more in the first or 8 meV in the second, and that gain is counted. One that runs out of steps may have up to 50 meV left. The size correction (after Kumagai and Oba) uses a static permittivity of 7.2 to 7.4 by axis.", "F₂ is taken as no richer than at 1000 K and 1 bar, and all else is at 0 K.", "The remaining notes are on the crystal's structure and ground state.", "r²SCAN+rVV10 puts Cu's and Ag's filled d levels too high, so such a compound's gap is typically 0.6 to 1.1 eV too narrow, and can close."], "caution": "Some of these results are doubtful; see the notes after them.", "values": {"host_band_gap_eV": 2.91, "stable_charges": [1, -1], "transition_levels": [{"charges": "+1/-1", "above_valence_band_eV": 1.98, "below_conduction_band_eV": 0.92}], "formation_energy_with_fermi_level_at_valence_band_top_eV": {"+1": 0.51, "0": 2.82, "-1": 4.47}, "formation_energy_with_fermi_level_in_mid_gap_eV": 1.96, "growth_for_these_energies": {"favours_the_defect": "most", "chemical_potentials_from_elements_at_0_K_eV": {"F": -4.65, "Se": -0.58}, "in_equilibrium_with": ["the phases into which the crystal would decompose, in its place", "elemental Ag", "solid MgSe from the Materials Project", "solid AgAlSe₂ from the Materials Project", "solid AlF₃ from the Materials Project", "solid MgAl₂Se₄ (structure by analogy)"]}, "capture_of_a_carrier": {"charge_before": -1, "captures": "hole", "zero_phonon_line_eV": 1.65, "relaxation_energy_eV": 0.64, "mean_phonon_energy_meV": 26, "huang_rhys_factor": 24.6, "classical_barrier_to_nonradiative_capture_eV": 0.4, "emission_peak_if_radiative_eV": 1.01, "emission_width_at_300_K_eV": 0.45}}, "structure": {"cell": {"a": 5.972, "c": 11.287}, "sites": [["Ag", "2a", 0, 0, 0], ["Mg", "4d", 0, 0.5, 0.25], ["Al", "2b", 0, 0, 0.5], ["Se", "8i", 0.2305, 0.2305, 0.3775]], "relaxed_in": "r²SCAN+rVV10", "starting_structure": "a calculated one from the Alexandria database"}, "ground_state": {"method": "r²SCAN+rVV10", "program": "our DFT code", "energy_above_hull_meV_per_atom": 10, "magnetic_order": "none"}, "notes_on_the_results": {"notes": ["Aligned by the mean electrostatic potential, HSE06's valence-band top lies 0.43 eV below r²SCAN+rVV10's, and its conduction-band bottom 0.12 eV above r²SCAN+rVV10's, whose gap is 2.35 eV with the supercell's settings. Unless it is said below, a deep level stays put while those edges move, so its depth changes by that edge's shift.", "The level (+1/−1) takes more than one electron at once (negative U), and there the charge 0 lies 0.33 eV higher.", "At a charge of +1, it has 1 Al at 1.78 Å and 1 Mg at 1.99 Å, where Se had 1 Al at 2.39 Å, 2 Mg at 2.56 Å and 1 Ag at 2.66 Å (of which 1 Ag is now 3.85 Å away and 1 Mg is now 4.16 Å away), and lies 0.9 Å off the site, and one Mg atom has moved 1.0 Å away from the defect's site. At a charge of −1, it has 2 Mg at 1.88 Å, where Se had 1 Al at 2.39 Å, 2 Mg at 2.56 Å and 1 Ag at 2.66 Å (of which 1 Ag is now 3.15 Å away and 1 Al is now 3.40 Å away), and lies 1.7 Å off the site, and one Ag atom has moved 1.3 Å towards the defect's site.", "These energies put the crystal 10 meV per atom above its competing phases of other formulas, which is within the functional's error, so it is taken as level with them, which narrows the chemical potentials' range or fixes them.", "At a charge of −1 the defect can capture a hole from the valence-band top, which frees 1.65 eV. The atoms then move, by 5.7 amu^½ Å in mass-weighted distance, and give 0.64 eV to phonons, so the emission peaks at 1.01 eV. Of that relaxation, 0.10 eV is the correction for the cell's size, mostly for the ions' polarisation beyond it. The motion and its forces are only those within the cell. By the forces that set off that motion, the phonons' mean energy is 26 meV, and so the Huang–Rhys factor is 25. That makes the band 0.30 eV wide at half its height in the cold, and 0.45 eV at 300 K. The two states' parabolas cross 0.40 eV up, which is the classical barrier to capture without light. Any error in HSE06's gap passes into these energies. This capture is at the level (0/−1), 1.65 eV above the valence-band top and 1.25 eV below the conduction-band bottom. That isn't among the levels above, since the state at a charge of 0 misses being stable by 0.33 eV where it comes nearest. In that state, with one unpaired electron and 49% of the atoms' spin on one Ag and one Al, it has 2 Mg at 1.92 Å, where Se had 1 Al at 2.39 Å, 2 Mg at 2.56 Å and 1 Ag at 2.66 Å (of which 1 Ag is now 3.04 Å away and 1 Al is now 3.32 Å away), and lies 1.2 Å off the site, and one Ag atom has moved 1.3 Å off its site. Stiff modes rule the phonons' mean energy, so the Huang–Rhys factor is a lower bound. In our tests in GaN, this method's emission peaks were 0.15 to 0.9 eV too low.", "At a charge of −1 at least one starting structure didn't settle, or rearranged the whole cell, and is left out.", "Only the nearest neighbours are listed, so longer bonds may be left out. HSE06 often makes so wide a gap too narrow, by a few tenths of an eV or, in the widest, by over 2 eV, so levels may lie further from one edge or both than is given, and one just inside the true gap may be missed. The edges' error also passes into the formation energies of charged states, and of those with a shallow or localised carrier."]}, "run_times": {"this_property": ["Our DFT code, r²SCAN single point, 2 runs (8 atoms): 6 s (75 k-points) and 15 s (200 k-points) on 4 vCPUs (Intel Xeon).", "Our DFT code, r²SCAN single point with band energies, 3 runs (8 atoms): from 6 s (75 k-points, bands at 10 k-points) to 13 s (75 k-points, bands at 50 k-points) on 4 vCPUs (Intel Xeon), summing to 28 s.", "Our DFT code, HSE06 single point with band energies (8 atoms, 75 k-points, bands at 1 k-point): 47 s on 16 vCPUs (AMD EPYC).", "Our DFT code, r²SCAN DFPT Γ-point phonons, permittivity and Born charges with their ground state (8 atoms, 75 k-points, further k-points of its own for the field's response): 67 s on 4 vCPUs (Intel Xeon 6975P-C).", "pydefect, finite-size charge corrections, 12 runs: 2 to 4 s each on 4 vCPUs (AMD EPYC), summing to 35 s.", "Its runs, timed or not, include those on the perfect crystal, and any on an element, but not those behind its hull of competing phases."]}}